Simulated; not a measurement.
{"formula": "TiPdSb", "space_group": "F-43m", "property": "relaxed structure and formation energy", "method": {"name": "r²SCAN", "program": "dft", "known_error": "On compounds other than oxides and halides in our tests, it missed measured formation enthalpies by 0.06 eV per atom and volumes by 1.6% on average. Its competing phases and elements may have used any of our builds. Put on one zero, their energies agreed within 0.13 meV per atom in nine of ten, but about one magnetic run in fifty ended in another state."}, "notes": ["A learned potential took the relaxation's first steps, and DFT finished it. No distortion of lower symmetry was looked for, except any that an order of spins or orbitals brings, so the crystal may be unstable against one.", "The values with spin–orbit coupling rest on a further run, with no atom moved and the spins started along c. All the others leave it out.", "The hull is built from a list of measured and predicted phases of these elements, in the same method. Most of those were relaxed by a learned potential and then loosely by DFT, which in a few left the potential's cell as it was.", "In our tests the cohesive energies of 22 transition metals missed by 0.4 eV per atom on average, and a compound carries its elements' errors in proportion.", "The states at the Fermi level are averaged over about 0.1 eV.", "The formation energy is relative to ω-Ti (lower in r²SCAN than its usual form), fcc Pd (ferromagnetic in r²SCAN, unlike the real metal; the moments lower that metal by about 10 meV per Pd atom) and rhombohedral Sb.", "r²SCAN can give a metal moments that are too large, or that the real one lacks, and can choose the wrong order."], "caution": "Some of these results are doubtful; see the notes after them.", "structure": {"cell": {"a": 6.226}, "sites": [["Ti", "4a", 0, 0, 0], ["Pd", "4c", 0.25, 0.25, 0.25], ["Sb", "4b", 0.5, 0.5, 0.5]], "relaxed_in": "r²SCAN", "before_relaxation": {"source": "a calculated one from the Alexandria database", "space_group": "F-43m", "cell": {"a": 6.244}, "sites": [["Ti", "4a", 0, 0, 0], ["Pd", "4c", 0.25, 0.25, 0.25], ["Sb", "4b", 0.5, 0.5, 0.5]]}}, "values": {"formation_energy_eV_per_atom": -0.562, "energy_above_hull_meV_per_atom": 82, "cohesive_energy_eV_per_atom": 4.34, "band_gap_eV": 0.0, "states_at_fermi_level_per_eV_per_atom": 0.74, "unenhanced_sommerfeld_coefficient_mJ_per_K2_per_mol_of_atoms": 1.75, "density_g_per_cm3": 7.6, "volume_Å3_per_atom": 20.11, "magnetic_order": "antiferromagnetic", "kind_of_order_is_decided_in_this_method": false, "net_moment_μB_per_formula_unit": 0.0, "formation_energy_with_spin_orbit_eV_per_atom": -0.559, "band_gap_with_spin_orbit_eV": 0.0, "states_at_fermi_level_with_spin_orbit_per_eV_per_atom": 0.7, "dimensions_of_bonding": 3, "is_polar": false, "nearest_neighbours_Å": {"Pd–Sb": 2.7, "Ti–Pd": 2.7}, "neighbours": {"Ti": "4 Pd at 2.70 Å and 6 Sb at 3.11 Å", "Pd": "4 Ti at 2.70 Å and 4 Sb at 2.70 Å", "Sb": "4 Pd at 2.70 Å and 6 Ti at 3.11 Å"}, "lowest_mixture_of_other_formulas": [{"formula": "Ti3Pd4Sb4", "space_group": "I-42m", "share_of_atoms": 0.778, "formation_energy_eV_per_atom": -0.656, "structure_is_from": "OQMD"}, {"formula": "Ti10PdSb5", "space_group": "I422", "share_of_atoms": 0.162, "formation_energy_eV_per_atom": -0.586, "structure_is_by_analogy": true}, {"formula": "TiPd2", "space_group": "Immm", "share_of_atoms": 0.061, "formation_energy_eV_per_atom": -0.649, "structure_is_from": "the Materials Project"}], "energy_above_that_mixture_meV_per_atom": 82}, "notes_on_the_results": {"notes": ["Another structure of this formula, one built by analogy with a form of ZrPdSb, in space group Pnma, lies 8 meV per atom below the crystal. That structure has a formation energy of −0.570 eV per atom and 18.4 Å³ per atom, and is listed with 12 atoms in its primitive cell. On its own mesh of k-points, that structure's gap is zero in r²SCAN (a full calculation may find another magnetic order, and a gap that differs by about 1 eV).", "The relaxed crystal is itself among the listed phases, one built by analogy with a form of TiNiSb.", "The magnetic order is undecided, since the lowest states are too close to rank with confidence.", "In its magnetic order, a distortion strains the crystal by up to 1.0% and shifts atoms by up to 0.01 Å, which is averaged out in the structure that is given."]}, "run_times": {"relaxation_and_ground_state": ["The learned potential PET-MAD, first guess at the structure, which DFT may not use (3 atoms): 9 s on 4 vCPUs (AMD EPYC).", "r²SCAN single point, 7 runs: from 7 s (3 atoms, 6×6×6 k-mesh, spin-polarised) to 1.8 min (12 atoms, 128 k-points, spin-polarised, light settings) on 4 vCPUs (Intel Xeon), summing to 3.3 min.", "r²SCAN single point, 2 runs (6 atoms, 2,048 k-points, spin-polarised): 21 to 55 s each on 16 vCPUs (Intel Xeon).", "r²SCAN relaxation (3 atoms, 9×9×9 k-mesh, spin-polarised, 4 steps): 18 s on 4 vCPUs (Intel Xeon).", "r²SCAN relaxation, 4 runs (spin-polarised): from 13 s (6 atoms, 392 k-points, 5 steps) to 18 s (3 atoms, 16×16×16 k-mesh, 4 steps) on 16 vCPUs (Intel Xeon), summing to 65 s.", "r²SCAN single point with band energies (6 atoms, 2,048 k-points, bands at 180 k-points, spin-polarised): 16 s on 16 vCPUs (AMD EPYC).", "r²SCAN single point with density of states (6 atoms, 196 k-points, 1,568-point k-mesh for the density of states, spin-polarised): 27 s on 16 vCPUs (Intel Xeon).", "r²SCAN+SOC single point with density of states (6 atoms, 196 k-points, 1,568-point k-mesh for the density of states): 58 s on 16 vCPUs (Intel Xeon).", "Together these used 80 vCPU-minutes."]}}